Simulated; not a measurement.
{"property": "core-level binding energies and their shifts (XPS)", "surface": "Ir(111), with a quarter layer of O in fcc hollows (2×2)", "species": "Co(CO)3(NO) (tricarbonyl(nitrosyl)cobalt), after a reaction on the surface. It is split into C2CoNO3 (bonded to the surface's Ir) and CO (bonded to the surface's Ir and O). Within the adsorbate 1 Co–C bond opened and 1 Co–O bond formed. Within the slab 3 Ir–O bonds opened and 1 Ir–O bond formed.", "structure_from": "r²SCAN+rVV10 in our DFT code relaxed it, after a search with a learned potential. That search was for the whole adsorbate and met this product on the way, so other products may lie lower, and the barrier to it wasn't calculated. In that functional it lies at -3.16 eV from the clean slab and the free adsorbate.", "series": ["Core levels of the products of the adsorption of compounds of Co on Ir(111), with a quarter layer of O in fcc hollows (2×2), changing the ligands"], "slab": "The slab was cut from the bulk crystal, with 4 atomic layers. The lowest 2 are held at the bulk's places. Here its cell has 64 Ir, 8 O, Co, 3 C and N in all, on 1.02 nm², which makes 0.98 of the added species per nm².", "definition": "A binding energy is the energy that takes one electron out of that atom's core shell, with the other electrons relaxed and the nuclei held, as in the main line of an X-ray photoelectron spectrum (XPS). It counts from the Fermi level. For a shift from a gas, the clean face's work function is added. A shift is this line less the other, so that a positive one is a higher binding energy. Its initial-state part is the change in the depth of the shell's Kohn–Sham level without a hole, and its final-state part is the rest, which is negative where the hole is better screened. Satellites, multiplets and vibrations are left out.", "method": "Plane-wave PAW DFT in VASP 6.6.1, in r²SCAN, RPBE and PBEsol, all on that one structure, with a cutoff of 450 eV, real-space projectors, Gaussian smearing of 0.15 eV, a shifted 3×3 mesh, and the Coulomb kernel cut off across the vacuum. The PAW files are Ir, O, Co, C and N_GW. Each energy is the difference of two self-consistent total energies, with and without the hole (ΔSCF). The hole is spherical and has no spin, and the rest of the core is frozen. The runs have no spin. The electron goes to the Fermi level. Our own classical correction, for a charge and its mirror image with the calculated dipole, takes out the repulsion of the hole's periodic images. Charges are Bader's, from critic2, and count the hole's own. They're only a rough guide to a shift, since a hole makes its atom's basin swell, and the border between two atoms of one element moves easily. So a species' gain of Bader electrons overstates what the hole draws from the slab, most of all where its atom is bonded to the surface. A bond here is a distance within about 0.4 Å of the sum of two covalent radii.", "scale": "The calculation gives only differences, so each functional is made to match one measured line of each element, which no shift depends on: Co 2p3/2 at 778.06 eV from the Fermi level in CoTe₂ (as given by Shelke et al., 2025); N 1s at 405.52 eV in NH3 gas (as given by Jana and Herbert, 2023); C 1s at 290.84 eV in CH4 gas (as given by Wang and Chong, 2025); O 1s at 539.9 eV in H2O gas (as given by Ozaki et al., 2016); Ir 4f7/2 at 60.8 eV from the Fermi level in iridium (as given by the X-Ray Data Booklet).", "known_errors": "Our lab check was on faces of metals, clean and with atoms or small molecules. r²SCAN missed 19 measured shifts of the substrate's own top atoms by 0.07 eV on average, or 20% of their mean size (RPBE by 0.06 eV and PBEsol by 0.06 eV), and by 0.1 at most, and had the right sign in 15 of the 15 of 0.2 eV or more. It missed 34 binding energies by 0.20 eV on average, or 0.05% (RPBE by 0.26 eV and PBEsol by 0.27 eV), and by 0.7 at most. In a change of those from one species or surface to another it missed by 0.29 eV, or 23% of the changes' mean size. That met our own marks. It had no case like this one, with such a species on this sort of substrate, so these values' errors may be larger. A transition metal's own line in a compound is less sure: r²SCAN missed 6 measured shifts of Ti, Cr, Fe and Co between gases by 0.45 eV on average, or 18% (HSE06 by 0.30 eV). The scale of Co is set in a metallic crystal, and carries over to other materials less well. On such scales r²SCAN's binding energies of gases were off from measurements by -0.1 to +0.1 eV for Sn, -1.2 to -0.3 eV for Ti, -1.1 to -0.3 eV for Cr, +0.3 to +0.4 eV for Fe and +0.2 to +0.9 eV for Co (at most 0.3%), and no other element was tested. A distance between such a line and another element's has that error too, and shifts between like compounds should be surer. On the molecules by which we chose the PAW files, r²SCAN's shifts differed on average from those of all-electron PySCF, whose whole core relaxes, by 0.04 eV for Co (5%; 2 molecules; 0.17 eV in the final-state part alone), 0.04 eV for N (1%; 8 molecules; 0.02 eV in the final-state part alone), 0.05 eV for C (1%; 10 molecules; 0.03 eV in the final-state part alone) and 0.03 eV for O (2%; 8 molecules; 0.05 eV in the final-state part alone). No all-electron calculation has tested the frozen core of Ir. In tests on Al, Cu or Ru, a line moved by 0.02 eV on average and 0.07 at most with the holes twice as far apart, at the same coverage (6 holes, in PBEsol); by 0.01 eV on average and 0.02 at most with a finer k-mesh (6 holes, in PBEsol); by 0.04 eV on average and 0.14 at most with a cutoff of 600 eV and exact projectors (6 holes, in r²SCAN). At the top of a tall species the holes' distance moved one by 0.11 eV. No thicker slab of a metal was tested. No shift of a surface species from a free molecule was checked against measurements, and such a one also has the error of the face's vacuum level. The lines are for this coverage, and include the field of the species in the other cells. In three PBEsol tests outside metals, a quarter of the coverage moved a line by 0.14 to 0.37 eV, or 14 to 27% of the species' change to the vacuum level. A line also depends on its structure: bonds 0.02 Å shorter moved one molecule's Hf 4f by 0.22 eV.", "substrate": {"about": "Its own lines are of a hole in a supercell of 64 atoms of the bulk crystal, at the slab's calculated lattice. The scales' crystals have lattices of their own, so even a pure metal's line can differ a little from the one that sets its scale.", "binding_energy_eV": {"Ir 4f7/2": {"r²SCAN": 60.81, "RPBE": 60.81, "PBEsol": 60.81}}, "clean_face's_work_function_eV": {"r²SCAN": 5.71, "RPBE": 5.47, "PBEsol": 5.73}, "work_function_with_the_species_in_r²SCAN_eV": 5.93}, "lines": [{"line": "Co 2p3/2", "atom": "Co1", "which_is": "Co in C3CoNO4, bonded to N, 2 C and O, and to Ir of the surface", "atoms_like_it_with_itself": 1, "bond_lengths_ang": {"N": [1.76], "C": [1.77, 1.98], "O": [1.91], "surface Ir": [2.84]}, "height_over_the_clean_face's_outermost_heavy_atom_ang": 1.2, "binding_energy_eV": {"r²SCAN": 778.95, "RPBE": 778.94, "PBEsol": 778.96}, "shifts": [{"from": "free Co(CO)3(NO)'s Co bonded to N and 3 C", "eV": {"r²SCAN": -3.11, "RPBE": -3.17, "PBEsol": -3.0}, "initial-state_part_in_r²SCAN_eV": -0.44, "final-state_part_in_r²SCAN_eV": -2.67}], "in_r²SCAN": {"bader_charge_without_and_with_the_hole_e": [0.83, 0.64], "species'_gain_of_bader_electrons_with_the_hole": 0.95, "correction_for_the_hole's_images_already_included_eV": -0.01}}, {"line": "N 1s", "atom": "N2", "which_is": "N in C3CoNO4, bonded to O and Co, and to Ir of the surface", "atoms_like_it_with_itself": 1, "bond_lengths_ang": {"O": [1.19], "Co": [1.76], "surface Ir": [1.95]}, "height_over_the_clean_face's_outermost_heavy_atom_ang": 0.8, "binding_energy_eV": {"r²SCAN": 400.03, "RPBE": 400.01, "PBEsol": 400.23}, "shifts": [{"from": "free Co(CO)3(NO)'s N bonded to O and Co", "eV": {"r²SCAN": -2.78, "RPBE": -2.76, "PBEsol": -2.6}, "initial-state_part_in_r²SCAN_eV": 0.24, "final-state_part_in_r²SCAN_eV": -3.02}], "in_r²SCAN": {"bader_charge_without_and_with_the_hole_e": [0.02, -0.41], "species'_gain_of_bader_electrons_with_the_hole": 1.05, "correction_for_the_hole's_images_already_included_eV": 0.0}}, {"line": "C 1s", "atom": "C3", "which_is": "C in C3CoNO4, bonded to O, and to O and Ir of the surface", "atoms_like_it_with_itself": 1, "bond_lengths_ang": {"O": [1.25], "surface O": [1.28], "surface Ir": [2.05]}, "height_over_the_clean_face's_outermost_heavy_atom_ang": 0.7, "binding_energy_eV": {"r²SCAN": 286.54, "RPBE": 286.44, "PBEsol": 286.61}, "shifts": [{"from": "free Co(CO)3(NO)'s C bonded to O and Co", "eV": {"r²SCAN": -1.61, "RPBE": -1.61, "PBEsol": -1.51}, "initial-state_part_in_r²SCAN_eV": 1.29, "final-state_part_in_r²SCAN_eV": -2.9}], "in_r²SCAN": {"bader_charge_without_and_with_the_hole_e": [1.49, 0.47], "species'_gain_of_bader_electrons_with_the_hole": 1.53, "correction_for_the_hole's_images_already_included_eV": 0.0}}, {"line": "O 1s", "atom": "O4", "which_is": "O in C3CoNO4, bonded to N", "atoms_like_it_with_itself": 1, "bond_lengths_ang": {"N": [1.19]}, "height_over_the_clean_face's_outermost_heavy_atom_ang": 1.4, "binding_energy_eV": {"r²SCAN": 531.01, "RPBE": 531.04, "PBEsol": 531.18}, "shifts": [{"from": "free Co(CO)3(NO)'s O bonded to N", "eV": {"r²SCAN": -3.53, "RPBE": -3.61, "PBEsol": -3.47}, "initial-state_part_in_r²SCAN_eV": -0.69, "final-state_part_in_r²SCAN_eV": -2.84}], "in_r²SCAN": {"bader_charge_without_and_with_the_hole_e": [-0.44, -0.45], "species'_gain_of_bader_electrons_with_the_hole": 0.94, "correction_for_the_hole's_images_already_included_eV": 0.0}}, {"line": "C 1s", "atom": "C5", "which_is": "C in C3CoNO4, bonded to O and Co, and to Ir of the surface", "atoms_like_it_with_itself": 1, "bond_lengths_ang": {"O": [1.17], "Co": [1.98], "surface Ir": [1.96]}, "height_over_the_clean_face's_outermost_heavy_atom_ang": 0.9, "binding_energy_eV": {"r²SCAN": 285.62, "RPBE": 285.53, "PBEsol": 285.74}, "shifts": [{"from": "free Co(CO)3(NO)'s C bonded to O and Co", "eV": {"r²SCAN": -2.54, "RPBE": -2.51, "PBEsol": -2.38}, "initial-state_part_in_r²SCAN_eV": 0.47, "final-state_part_in_r²SCAN_eV": -3.01}], "in_r²SCAN": {"bader_charge_without_and_with_the_hole_e": [0.88, 0.21], "species'_gain_of_bader_electrons_with_the_hole": 1.02, "correction_for_the_hole's_images_already_included_eV": 0.0}}, {"line": "O 1s", "atom": "O6", "which_is": "O in C3CoNO4, bonded to C and Co", "atoms_like_it_with_itself": 1, "bond_lengths_ang": {"C": [1.25], "Co": [1.91]}, "height_over_the_clean_face's_outermost_heavy_atom_ang": 1.7, "binding_energy_eV": {"r²SCAN": 530.74, "RPBE": 530.79, "PBEsol": 530.94}, "shifts": [{"from": "free Co(CO)3(NO)'s O bonded to C", "eV": {"r²SCAN": -3.63, "RPBE": -3.61, "PBEsol": -3.42}, "initial-state_part_in_r²SCAN_eV": -0.86, "final-state_part_in_r²SCAN_eV": -2.77}], "in_r²SCAN": {"bader_charge_without_and_with_the_hole_e": [-1.13, -0.73], "species'_gain_of_bader_electrons_with_the_hole": 0.86, "correction_for_the_hole's_images_already_included_eV": -0.01}}, {"line": "O 1s", "atom": "O7", "which_is": "O in C3CoNO4, bonded to C", "atoms_like_it_with_itself": 1, "bond_lengths_ang": {"C": [1.17]}, "height_over_the_clean_face's_outermost_heavy_atom_ang": 1.7, "binding_energy_eV": {"r²SCAN": 531.0, "RPBE": 531.01, "PBEsol": 531.1}, "shifts": [{"from": "free Co(CO)3(NO)'s O bonded to C", "eV": {"r²SCAN": -3.37, "RPBE": -3.38, "PBEsol": -3.25}, "initial-state_part_in_r²SCAN_eV": -0.48, "final-state_part_in_r²SCAN_eV": -2.89}], "in_r²SCAN": {"bader_charge_without_and_with_the_hole_e": [-1.11, -0.72], "species'_gain_of_bader_electrons_with_the_hole": 0.86, "correction_for_the_hole's_images_already_included_eV": -0.01}}, {"line": "O 1s", "atom": "O8", "which_is": "O in C3CoNO4, bonded to C", "atoms_like_it_with_itself": 1, "bond_lengths_ang": {"C": [1.13]}, "height_over_the_clean_face's_outermost_heavy_atom_ang": 4.1, "doubt": "The hole draws much of an electron from the slab, although it lies over 4 Å above the surface. That state may be weak in a spectrum, whose main line would then lie higher.", "binding_energy_eV": {"r²SCAN": 532.84, "RPBE": 532.74, "PBEsol": 532.81}, "shifts": [{"from": "free Co(CO)3(NO)'s O bonded to C", "eV": {"r²SCAN": -1.53, "RPBE": -1.65, "PBEsol": -1.55}, "initial-state_part_in_r²SCAN_eV": 0.63, "final-state_part_in_r²SCAN_eV": -2.16}], "in_r²SCAN": {"bader_charge_without_and_with_the_hole_e": [-1.09, -0.69], "species'_gain_of_bader_electrons_with_the_hole": 0.87, "correction_for_the_hole's_images_already_included_eV": -0.07}}, {"line": "C 1s", "atom": "C9", "which_is": "C in C3CoNO4, bonded to O and Co", "atoms_like_it_with_itself": 1, "bond_lengths_ang": {"O": [1.13], "Co": [1.77]}, "height_over_the_clean_face's_outermost_heavy_atom_ang": 3.0, "binding_energy_eV": {"r²SCAN": 286.12, "RPBE": 285.89, "PBEsol": 286.09}, "shifts": [{"from": "free Co(CO)3(NO)'s C bonded to O and Co", "eV": {"r²SCAN": -2.04, "RPBE": -2.15, "PBEsol": -2.03}, "initial-state_part_in_r²SCAN_eV": 0.42, "final-state_part_in_r²SCAN_eV": -2.46}], "in_r²SCAN": {"bader_charge_without_and_with_the_hole_e": [1.08, 0.47], "species'_gain_of_bader_electrons_with_the_hole": 0.93, "correction_for_the_hole's_images_already_included_eV": -0.02}}, {"line": "Ir 4f7/2", "atom": "Ir10", "which_is": "surface Ir bonded to 9 Ir, and to C and Co of the species", "atoms_like_it_with_itself": 1, "bond_lengths_ang": {"Ir": "2.65 to 2.82", "species C": [2.05], "species Co": [2.84]}, "height_over_the_clean_face's_outermost_heavy_atom_ang": -1.1, "binding_energy_eV": {"r²SCAN": 60.65, "RPBE": 60.64, "PBEsol": 60.64}, "shifts": [{"from": "the substrate's own line", "eV": {"r²SCAN": -0.16, "RPBE": -0.17, "PBEsol": -0.17}, "initial-state_part_in_r²SCAN_eV": -0.33, "final-state_part_in_r²SCAN_eV": 0.17}], "in_r²SCAN": {"bader_charge_without_and_with_the_hole_e": [-0.04, -0.19], "correction_for_the_hole's_images_already_included_eV": 0.0}}, {"line": "O 1s", "atom": "O11", "which_is": "surface O bonded to Ir, and to C of the species", "atoms_like_it_with_itself": 1, "bond_lengths_ang": {"Ir": [2.06], "species C": [1.28]}, "height_over_the_clean_face's_outermost_heavy_atom_ang": 0.7, "binding_energy_eV": {"r²SCAN": 530.64, "RPBE": 530.72, "PBEsol": 530.87}, "in_r²SCAN": {"bader_charge_without_and_with_the_hole_e": [-1.05, -0.7], "correction_for_the_hole's_images_already_included_eV": 0.0}}, {"line": "Ir 4f7/2", "atom": "Ir12", "which_is": "surface Ir bonded to 9 Ir, and to C of the species", "atoms_like_it_with_itself": 1, "bond_lengths_ang": {"Ir": "2.67 to 2.83", "species C": [1.96]}, "height_over_the_clean_face's_outermost_heavy_atom_ang": -1.1, "binding_energy_eV": {"r²SCAN": 60.75, "RPBE": 60.74, "PBEsol": 60.73}, "shifts": [{"from": "the substrate's own line", "eV": {"r²SCAN": -0.06, "RPBE": -0.07, "PBEsol": -0.08}, "initial-state_part_in_r²SCAN_eV": -0.27, "final-state_part_in_r²SCAN_eV": 0.21}], "in_r²SCAN": {"bader_charge_without_and_with_the_hole_e": [0.05, -0.1], "correction_for_the_hole's_images_already_included_eV": 0.0}}, {"line": "Ir 4f7/2", "atom": "Ir13", "which_is": "surface Ir bonded to 9 Ir, and to N of the species", "atoms_like_it_with_itself": 1, "bond_lengths_ang": {"Ir": "2.71 to 2.80", "species N": [1.95]}, "height_over_the_clean_face's_outermost_heavy_atom_ang": -1.1, "binding_energy_eV": {"r²SCAN": 60.7, "RPBE": 60.7, "PBEsol": 60.7}, "shifts": [{"from": "the substrate's own line", "eV": {"r²SCAN": -0.11, "RPBE": -0.11, "PBEsol": -0.11}, "initial-state_part_in_r²SCAN_eV": -0.29, "final-state_part_in_r²SCAN_eV": 0.18}], "in_r²SCAN": {"bader_charge_without_and_with_the_hole_e": [0.12, -0.04], "correction_for_the_hole's_images_already_included_eV": 0.0}}], "agreement_of_the_functionals": {"shifts_whose_sign_they_agree_on": 11, "shifts_whose_sign_they_disagree_on": 0, "other_shifts_within_0.1_eV_of_zero_in_one_or_more": 1, "their_mean_span": "0.11 eV, or 6% of the shifts' mean size"}, "clean_face's_top_atoms'_binding_energies_in_r²SCAN_eV": ["O bonded to 3 Ir, 0.0 Å deep: 530.22", "Ir bonded to O and 9 Ir, 1.2 Å deep: 60.71", "Ir bonded to 9 Ir, 1.3 Å deep: 60.08", "Ir bonded to 12 Ir, 3.4 Å deep: 60.88"], "structure": {"about": "In Å, with z along the outward normal. The atoms with lines are numbered, and the rest of the species and the slab's nearest atoms follow.", "cell_ang": [[10.844, 0.0, 0.0], [-5.422, 9.391, 0.0], [0.0, 0.0, 22.0]], "atoms": ["Co1 0.00 0.00 0.00", "N2 1.60 -0.59 -0.45", "C3 -2.46 -0.41 -0.54", "O4 2.52 -0.98 0.20", "C5 0.10 1.95 -0.36", "O6 -1.85 -0.02 0.48", "O7 0.17 2.75 0.49", "O8 0.69 0.18 2.81", "C9 0.41 0.10 1.71", "Ir10 -1.49 -0.66 -2.33", "O11 -3.72 -0.63 -0.50", "Ir12 -0.06 1.73 -2.30", "Ir13 1.31 -0.68 -2.37", "Ir -4.13 -0.66 -2.52", "Ir -1.41 4.02 -2.52", "Ir 1.31 4.03 -2.47", "Ir -2.73 -3.04 -2.47", "Ir 4.02 -0.72 -2.47", "Ir -0.11 -3.00 -2.44", "Ir 2.71 -3.00 -2.46", "Ir 2.66 1.75 -2.47", "Ir -2.80 1.75 -2.53", "Ir 1.29 -2.20 -4.67", "Ir -2.75 0.12 -4.67", "Ir -0.06 0.12 -4.63", "Ir 2.63 0.12 -4.68", "Ir -1.41 -2.22 -4.65", "O -6.81 0.90 -1.23", "Ir 1.30 2.46 -4.65", "Ir -1.39 2.46 -4.67", "O 6.70 -3.77 -1.20", "O 1.32 -3.78 -1.21", "Ir -5.44 1.74 -2.46", "Ir 5.30 -2.99 -2.45"]}, "run_times": ["the ground state of a slab in VASP, in PBEsol and then RPBE and then r²SCAN (77 atoms): 3,303 s on 16 vCPUs (AMD EPYC).", "a core hole of a slab in VASP, in PBEsol and then RPBE and then r²SCAN, 13 runs (77 atoms): 1,708 to 4,055 s each on 16 vCPUs (AMD EPYC, Intel Xeon)."]}